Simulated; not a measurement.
{"formula": "Y4PdAg2Al", "space_group": "R-3m", "property": "plasma frequency and Fermi velocity", "method": {"name": "r²SCAN", "program": "The DFT code and BoltzTraP2 26.3.1", "known_error": "In our tests on 28 metals, its plasma frequencies missed the measured ones by 13% in the median and were mostly too high, most of all in the magnets Fe and FeSn, at 1.7 and 2.6 times the measured."}, "notes": ["BoltzTraP2 interpolated the bands from 826 irreducible k-points. The sums over the Fermi surface are at 300 K, without spin–orbit coupling. The plasma frequency is Drude's, unscreened. All electrons are taken to have one mean free path λ, which isn't calculated. Correlations that make electrons heavier are left out."], "values": {"plasma_frequency_eV": 3.86, "rms_fermi_velocity_1e5_m_per_s": 4.58, "resistivity_times_mean_free_path_1e-16_ohm_m2": 15.7, "lowest_plasma_frequency_eV": 3.54, "highest_plasma_frequency_eV": 4.02, "resistivity_times_mean_free_path_along_best_axis_1e-16_ohm_m2": 14.7, "resistivity_times_mean_free_path_along_worst_axis_1e-16_ohm_m2": 18.3}, "structure": {"cell": {"a": 5.079, "c": 24.925}, "sites": [["Y", "6c", 0, 0, 0.1202], ["Y", "6c", 0, 0, 0.3716], ["Pd", "3a", 0, 0, 0], ["Ag", "6c", 0, 0, 0.243], ["Al", "3b", 0, 0, 0.5]], "relaxed_in": "r²SCAN", "starting_structure": "a calculated one from the Alexandria database"}, "ground_state": {"method": "r²SCAN", "program": "dft", "energy_above_hull_meV_per_atom": 12, "magnetic_order": "none"}, "notes_on_the_results": {"notes": ["The plasma frequency is 4.02 eV in the ab plane and 3.54 along c, with a root mean square of 3.86. On their own k-mesh, these sums have 0.63 states per eV and atom at the Fermi level.", "The resistivity times λ is 14.7 × 10⁻¹⁶ Ω m² in the ab plane and 18.3 along c, with a harmonic mean of 15.7."]}, "run_times": {"this_property": ["r²SCAN single point with band energies (8 atoms, 256 k-points, bands at 58 k-points): 20 s on 4 vCPUs (AMD EPYC).", "r²SCAN single point with band energies, 6 runs (8 atoms, 256 k-points): from 9 s (bands at 132 k-points) to 15 s (bands at 826 k-points) on 16 vCPUs (AMD EPYC), summing to 70 s.", "BoltzTraP2, band interpolation and Boltzmann transport, 4 runs (8 atoms, 5 bands): from 4 s (58 irreducible k-points) to 9 s (826 irreducible k-points) on 4 vCPUs (AMD EPYC), summing to 21 s.", "Together these used 21 vCPU-minutes."]}}